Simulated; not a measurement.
{"material": "amorphous Al₅₈Si₃₀Ba₆Y₆ oxide", "family": "amorphous high-κ oxides", "design": {"base": "Al", "second": "Si", "second_percent": 30, "third": "Y", "third_percent": 6, "fourth": "Ba", "fourth_percent": 6, "nitrogen": 0}, "nominal_atomic_percent": {"Al": 22.14, "Ba": 2.29, "O": 61.83, "Si": 11.45, "Y": 2.29}, "method": "One cell of this glass, which learned potentials quenched from the melt and DFT then relaxed. One cell's values scatter about the glass's. Springs kept the hot anions from pairing. So fast a quench leaves more disorder than a real glass has, and the composition may really crystallise or unmix. VASP then calculated the cells in r²SCAN+rVV10 at one k-point, without spin. A cell counts as relaxed if no force is over 0.15 eV/Å. A learned potential proposes how the ions follow a strain or a field, and directions in which it slides are pinned. That can leave one cell's modulus a fifth too high. The moduli are Voigt's averages, an upper bound. Neighbours are counted within 1.32 times the cation's usual distance to its three nearest anions, and their means are over the cations. The mean bond length averages each kind of bond's median. The formation energy is from the elements' crystals and molecules, whose runs had their own cutoff and k-meshes, with no correction. The electrons' responses are plain r²SCAN's. The spectrum is of independent electrons on a finer mesh, with the empty bands raised by HSE06's shift. Tauc's line is fitted where α is 30,000 to 200,000 per cm, and no gap is given where it ends well below the cells' lowest transitions. The index is at 633 nm, from ε∞ in a finite field, with that spectrum's dispersion.", "check_against_measurements": {"summary": "Against measurements on dense films and bulk glasses of oxides and oxynitrides, this method's mean error, and its root-mean-square error in a change, were: density 1% low and 5% (45 cases); Young's modulus 18% low and 21% (29 cases); index 1% high and 3% (34 cases); dielectric constant κ 3% low and 37% (76 cases); Tauc gap 13% low and 23% (31 cases, and 1 with no value). Over amorphous materials of all sorts, they were 1% high and 2% for 50 bond lengths, and 1% high and 13% for 53 coordination numbers. No formation energy or thermal conductivity was compared.", "properties": {"density": {"bar": "met", "least_change_taken_as_resolved": "12%"}, "Young's modulus": {"bar": "missed, with an error in a change of 21% (23% among films), against a bar of 11% and 64% for predicting no change", "least_change_taken_as_resolved": "26%"}, "refractive index": {"bar": "missed, with an error in a change of 4.1% among films, against a bar of 3.5% and 19% for predicting no change", "least_change_taken_as_resolved": "7%"}, "dielectric constant κ": {"bar": "missed, with an error in a change of 37% (45% among films), against a bar of 15% and 90% for predicting no change", "least_change_taken_as_resolved": "57%"}, "Tauc gap": {"bar": "missed, with an error in a change of 23%, against a bar of 9% and 39% for predicting no change", "least_change_taken_as_resolved": "26%"}, "mean bond length": {"bar": "missed, with an error in a change of 2.7% among films, against a bar of 2% and 22% for predicting no change", "least_change_taken_as_resolved": "4%"}, "mean coordination number": {"bar": "missed, with an error in a change of 13% (15% among films), against a bar of 10% and 69% for predicting no change", "least_change_taken_as_resolved": "17%"}}}, "atoms_in_the_cell": {"Al": 22, "Ba": 2, "O": 62, "Si": 12, "Y": 2}, "density_g_per_cm3": 3.17, "youngs_modulus_gpa": 93.475, "mean_coordination": 4.421, "mean_bond_length_angstrom": 1.843, "formation_energy_ev_per_atom": -3.162, "static_dielectric_constant": 8.731, "refractive_index": 1.638, "tauc_gap_ev": 6.28, "bulk_modulus_gpa": 71.276, "shear_modulus_gpa": 36.473, "electronic_dielectric_constant": 2.644, "hse06_gap_between_levels_at_gamma_ev": 5.44, "failures": [], "structure_from_the_learned_potential": {"cubic_cell_side_angstrom": 10.759, "positions_angstrom": {"Al": [[3.977, 3.869, 3.608], [6.124, 5.935, 7.304], [6.78, 4.88, 2.373], [4.486, 1.242, 4.549], [3.438, 4.59, 6.845], [8.947, 6.448, 8.665], [2.537, 6.372, 4.451], [0.294, 8.301, 7.162], [0.262, 5.36, 6.604], [3.763, 7.341, 0.248], [9.811, 8.275, 0.526], [0.732, 2.765, 7.253], [2.12, 10.12, 4.173], [8.096, 10.106, 0.075], [9.124, 3.048, 9.184], [7.398, 5.97, 4.813], [8.347, 3.474, 6.468], [3.928, 4.428, 0.922], [2.978, 1.87, 1.012], [0.174, 1.66, 2.253], [6.664, 7.754, 1.739], [6.907, 2.646, 3.953]], "Ba": [[0.396, 5.091, 0.085], [1.024, 0.146, 9.579]], "O": [[1.628, 8.718, 3.42], [4.695, 8.59, 7.096], [7.663, 10.136, 9.104], [1.997, 6.271, 2.785], [10.695, 2.393, 8.762], [9.018, 6.484, 5.14], [10.044, 3.941, 6.48], [7.31, 0.632, 0.861], [7.997, 2.146, 5.28], [4.596, 0.895, 6.313], [8.137, 9.794, 3.711], [5.752, 9.274, 4.87], [9.842, 9.991, 0.187], [5.19, 2.891, 4.381], [8.15, 7.829, 7.797], [4.974, 4.838, 2.36], [4.4, 5.916, 7.344], [6.875, 6.031, 8.944], [10.318, 7.354, 3.044], [10.489, 6.676, 7.604], [5.586, 6.985, 0.425], [7.374, 4.416, 3.969], [7.992, 2.51, 7.931], [5.812, 9.386, 2.301], [0.849, 0.557, 3.632], [8.058, 10.336, 6.645], [3.36, 10.363, 8.259], [8.896, 2.67, 0.126], [5.615, 1.824, 9.415], [6.922, 6.668, 3.068], [2.328, 10.444, 5.83], [6.204, 6.936, 5.767], [0.63, 3.016, 3.315], [1.274, 1.553, 0.951], [7.436, 5.311, 0.78], [0.337, 1.795, 5.746], [7.281, 4.881, 6.47], [3.567, 8.569, 1.484], [0.852, 6.399, 5.215], [7.059, 2.914, 2.139], [4.313, 3.424, 7.844], [2.84, 2.114, 4.569], [9.285, 4.754, 9.015], [1.676, 4.394, 7.131], [9.234, 1.486, 2.445], [10.467, 8.724, 5.481], [2.197, 1.734, 7.53], [6.143, 0.803, 3.826], [0.761, 7.856, 0.922], [3.948, 0.425, 1.019], [9.613, 7.029, 10.157], [3.284, 4.833, 4.952], [3.641, 8.12, 9.512], [7.987, 8.508, 0.915], [3.022, 5.774, 0.325], [1.975, 8.273, 7.496], [10.14, 9.529, 8.032], [3.225, 3.213, 2.118], [3.708, 7.584, 4.827], [3.708, 10.564, 3.466], [5.276, 4.431, 10.292], [3.402, 2.965, 10.42]], "Si": [[1.111, 7.579, 2.452], [6.58, 10.004, 3.711], [3.099, 0.56, 6.951], [4.201, 9.934, 1.985], [1.237, 2.043, 4.434], [8.098, 1.942, 1.324], [3.403, 8.709, 8.077], [10.258, 7.321, 4.664], [8.508, 9.375, 7.889], [5.014, 8.045, 5.61], [6.369, 5.689, 10.422], [4.667, 3.077, 9.353]], "Y": [[9.335, 0.265, 5.001], [6.523, 0.93, 7.717]]}}, "structure_relaxed_by_dft": {"cubic_cell_side_angstrom": 10.755, "positions_angstrom": {"Al": [[3.962, 3.846, 3.629], [6.115, 5.932, 7.303], [6.782, 4.865, 2.387], [4.492, 1.238, 4.555], [3.439, 4.586, 6.85], [8.903, 6.451, 8.642], [2.54, 6.365, 4.452], [0.29, 8.294, 7.155], [0.253, 5.365, 6.58], [3.799, 7.354, 0.263], [9.803, 8.26, 0.525], [0.731, 2.779, 7.252], [2.112, 10.105, 4.174], [8.081, 10.09, 0.079], [9.106, 3.054, 9.188], [7.387, 5.965, 4.81], [8.348, 3.474, 6.463], [3.941, 4.422, 0.942], [2.975, 1.871, 1.016], [0.169, 1.68, 2.259], [6.669, 7.746, 1.755], [6.913, 2.635, 3.958]], "Ba": [[0.559, 5.186, 10.532], [0.978, 0.168, 9.568]], "O": [[1.613, 8.741, 3.362], [4.686, 8.596, 7.096], [7.652, 10.117, 9.102], [2.016, 6.271, 2.785], [10.699, 2.435, 8.773], [9.01, 6.481, 5.132], [10.05, 3.935, 6.461], [7.284, 0.604, 0.887], [8.006, 2.145, 5.28], [4.584, 0.884, 6.316], [8.152, 9.773, 3.719], [5.757, 9.27, 4.879], [9.828, 9.981, 0.191], [5.197, 2.884, 4.389], [8.118, 7.816, 7.748], [4.976, 4.823, 2.385], [4.39, 5.922, 7.356], [6.86, 6.043, 8.945], [10.316, 7.349, 3.023], [10.483, 6.665, 7.605], [5.603, 6.987, 0.438], [7.377, 4.405, 3.983], [7.999, 2.499, 7.92], [5.818, 9.378, 2.317], [0.857, 0.564, 3.641], [8.03, 10.341, 6.636], [3.335, 10.361, 8.269], [8.859, 2.633, 0.11], [5.623, 1.817, 9.43], [6.909, 6.659, 3.085], [2.312, 10.434, 5.836], [6.178, 6.917, 5.758], [0.613, 3.018, 3.349], [1.276, 1.536, 0.962], [7.44, 5.302, 0.799], [0.343, 1.78, 5.77], [7.278, 4.88, 6.48], [3.574, 8.576, 1.49], [0.852, 6.397, 5.203], [7.051, 2.906, 2.145], [4.325, 3.422, 7.845], [2.85, 2.136, 4.57], [9.223, 4.756, 8.968], [1.67, 4.413, 7.155], [9.224, 1.479, 2.45], [10.47, 8.719, 5.47], [2.201, 1.755, 7.53], [6.158, 0.802, 3.837], [0.766, 7.824, 0.886], [3.972, 0.444, 1.042], [9.589, 7.051, 10.113], [3.286, 4.832, 4.972], [3.653, 8.118, 9.519], [7.985, 8.492, 0.922], [3.072, 5.784, 0.318], [1.968, 8.254, 7.509], [10.115, 9.52, 8.009], [3.224, 3.211, 2.123], [3.689, 7.602, 4.821], [3.714, 10.562, 3.486], [5.291, 4.42, 10.302], [3.403, 2.974, 10.422]], "Si": [[1.115, 7.563, 2.424], [6.593, 9.996, 3.721], [3.085, 0.562, 6.955], [4.216, 9.94, 2.001], [1.241, 2.038, 4.451], [8.08, 1.921, 1.328], [3.397, 8.708, 8.085], [10.248, 7.317, 4.643], [8.48, 9.365, 7.871], [5.005, 8.045, 5.608], [6.381, 5.684, 10.431], [4.676, 3.076, 9.361]], "Y": [[9.34, 0.263, 5.004], [6.504, 0.939, 7.711]]}}, "run_times": ["melt and quench on the learned potential PET-MAD-S 1.6 (with VASP's single points, to correct its pressure), 6 runs (99 to 102 atoms): 4,195 to 5,971 s each on 4 vCPUs (AMD EPYC).", "r²SCAN+rVV10 relaxation in VASP, 6 runs (99 to 102 atoms): 371 to 1,051 s each on 16 vCPUs (AMD EPYC, Intel Xeon).", "r²SCAN response to a field in VASP, 4 runs (99 to 102 atoms): 888 to 1,588 s each on 16 vCPUs (AMD EPYC, Intel Xeon).", "r²SCAN+rVV10 force constants in VASP, 4 runs (99 to 102 atoms): 439 to 695 s each on 16 vCPUs (AMD EPYC, Intel Xeon).", "r²SCAN+rVV10 elastic constants in VASP, 6 runs (99 to 102 atoms): 582 to 1,337 s each on 16 vCPUs (AMD EPYC, Intel Xeon).", "HSE06 levels in VASP, 4 runs (99 to 102 atoms): 131 to 229 s each on 16 vCPUs (AMD EPYC, Intel Xeon).", "r²SCAN optical spectrum in VASP, 4 runs (99 to 102 atoms): 424 to 743 s each on 16 vCPUs (AMD EPYC, Intel Xeon)."]}